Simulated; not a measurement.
{"pair": "N–Sc", "atomic_numbers": [7, 21], "series": ["Short-range repulsion between N and another atom", "Short-range repulsion between Sc and another atom"], "about": "The energy of two neutral atoms as they're pushed together, over that of the separate atoms in the same method. It sets how an ion scatters and slows in plasma etching, sputtering and implantation. Each value is that of the lowest electronic state found with the nuclei at rest. A real collision can be too fast to stay in that state, and can eject electrons, and in a solid the neighbours change the last few eV.", "method": "All-electron calculations in PySCF, spin-unrestricted, with scalar relativity (spin-free X2C), Gaussian nuclei, density fitting and no spin–orbit coupling. The basis is Dyall's uncontracted all-electron triple-zeta one, to which we added even-tempered diffuse functions, and d and f functions in its gaps. It has no counterpoise correction. Of the functionals, r²SCAN is the main one, and only ωB97M-V has a term for dispersion.", "search": "At each distance r²SCAN searched the spins and the numbers of filled σ, π, δ and φ orbitals, in the like double-zeta basis, with real orbitals and the symmetry C2v. It moved one electron at a time, tried the neighbouring distances' configurations and orbitals, and tried opposite spins on the two atoms. The other methods ranked up to twelve of its configurations within 2 eV of its lowest, in that basis. Its own lowest few and each of theirs were then run in the triple-zeta basis, where each method gives its lowest. They all start from r²SCAN's orbitals, so they can miss a state that it puts higher or lacks, as where Hartree–Fock would part the two spins further, or slide into another of the same symmetry. No solution's stability was tested, so one may be a saddle point, and too high. For each free atom, up to eight within 2 eV were run in every method. A d-block atom was also run from every high-spin filling of its s and d orbitals, and of their hybrids. Under about 100 eV, Hartree–Fock then made a like search of its own for the pair, and gives the lower of its two results. MP2 and CCSD(T) weren't run on that search's states.", "correlated_methods": "CCSD(T) is unrestricted MP2 in the triple-zeta basis, plus the difference between CCSD(T) and MP2 in the double-zeta one, without its highest empty orbitals. For the pair it's the lowest over the configurations that are lowest in r²SCAN, ωB97M-V or MP2. A run with an amplitude over 0.6 has broken down, and isn't counted, for the pair or for an atom. CCSD(T) also needs the same Hartree–Fock determinant in both bases. So under 100 eV it isn't given where a jump in the difference between their MP2 correlation energies suggests otherwise, as at about 0.2% of points. MP2 and CCSD(T) correlate all 28 electrons.", "formulas": "ZBL, Kr–C and Molière aren't calculations of this pair. They're the general screened Coulomb formulas that simulators of sputtering and implantation use, with the last two on Firsov's screening length, as in SDTrimSP's manual (Mutzke et al., report IPP 2019-02).", "numerical_checks": "A sample of 89 pairs was searched again, about twice as widely. Atoms with open d shells are the hardest to search, and there is one such atom in 39 of those pairs, and two in 14. Of the sample's 1845 distances, the second search was over 0.05 eV lower at 5 (at worst by 0.08 eV, for Mg–La at 2.2 Å, or 4% of its energy of 2.11 eV), and the first at 4 (at worst by 0.12 eV, for Br–Zr at 2 Å, or 7.1% of its energy of -1.67 eV). At 24 test geometries of 12 pairs, a much finer grid, exact integrals on the same density, and dropping fewer nearly dependent functions each moved r²SCAN's repulsion by at most 0.004 eV, and at most 0.7%.", "lab_check": "This sort of pair hasn't been checked against measurements, which we have only for pairs of noble gases. Pairs of noble gases missed our check against 26 curves of 14 pairs, which were fitted to the scattering of fast beams between 1954 and 1974, and mostly come from one review (Leonas, Sov. Phys. Usp. 15, 266 (1973)). At the middles of those curves, from 0.4 to 78 eV, r²SCAN's closest approach is off by a mean 5.4% (the mark was 5%, the signed mean is +3.7% and the worst 13%), CCSD(T)'s by 5.4% and the ZBL formula's by 9.7%. In its changes between pairs, of a mean 0.61 Å, r²SCAN is off by 21% (the mark was a third), with the right sign in 219 of the 222 over 0.1 Å.", "doubts": ["Some of these results are doubtful; see the notes after them."], "free_atoms_in_r²SCAN": {"N": {"spin": 3, "highest_filled_level_eV": -8.89}, "Sc": {"spin": 1, "highest_filled_level_eV": -3.69}}, "energies_eV": [{"distance_Å": 0.1, "r²SCAN": 10773.2, "LDA": 10763.3, "PBE0": 10772.9, "ωB97M-V": 10775.9, "Hartree–Fock": 10784.4, "MP2": 10773.8, "CCSD(T)": 10776.5, "ZBL": 10459.7, "Kr–C": 10807.4, "Molière": 10317.7}, {"distance_Å": 0.125, "r²SCAN": 7559.4, "LDA": 7549.0, "PBE0": 7558.7, "ωB97M-V": 7561.4, "Hartree–Fock": 7570.2, "MP2": 7560.7, "CCSD(T)": 7562.5, "ZBL": 7279.6, "Kr–C": 7539.8, "Molière": 7212.2}, {"distance_Å": 0.15, "r²SCAN": 5569.1, "LDA": 5558.8, "PBE0": 5568.6, "ωB97M-V": 5571.3, "Hartree–Fock": 5580.2, "MP2": 5571.3, "CCSD(T)": 5572.8, "ZBL": 5317.5, "Kr–C": 5528.4, "Molière": 5295.8}, {"distance_Å": 0.2, "r²SCAN": 3273.7, "LDA": 3264.7, "PBE0": 3273.3, "ωB97M-V": 3275.6, "Hartree–Fock": 3283.0, "MP2": 3275.7, "CCSD(T)": 3276.8, "ZBL": 3115.3, "Kr–C": 3278.1, "Molière": 3152.6}, {"distance_Å": 0.25, "r²SCAN": 2051.9, "LDA": 2044.2, "PBE0": 2051.6, "ωB97M-V": 2053.3, "Hartree–Fock": 2059.3, "MP2": 2053.0, "CCSD(T)": 2054.0, "ZBL": 1978.9, "Kr–C": 2116.7, "Molière": 2053.9}, {"distance_Å": 0.3, "r²SCAN": 1356.5, "LDA": 1349.6, "PBE0": 1356.3, "ωB97M-V": 1357.8, "Hartree–Fock": 1363.2, "MP2": 1357.3, "CCSD(T)": 1358.3, "ZBL": 1326.6, "Kr–C": 1444.5, "Molière": 1423.7}, {"distance_Å": 0.35, "r²SCAN": 942.3, "LDA": 935.9, "PBE0": 942.1, "ωB97M-V": 943.5, "Hartree–Fock": 948.9, "MP2": 943.0, "CCSD(T)": 944.1, "ZBL": 925.0, "Kr–C": 1024.8, "Molière": 1032.3}, {"distance_Å": 0.4, "r²SCAN": 683.2, "LDA": 677.4, "PBE0": 683.2, "ωB97M-V": 684.5, "Hartree–Fock": 689.9, "MP2": 683.9, "CCSD(T)": 685.1, "ZBL": 665.1, "Kr–C": 748.4, "Molière": 774.1}, {"distance_Å": 0.45, "r²SCAN": 510.7, "LDA": 505.6, "PBE0": 510.7, "ωB97M-V": 512.0, "Hartree–Fock": 517.1, "MP2": 511.6, "CCSD(T)": 512.7, "ZBL": 490.3, "Kr–C": 559.1, "Molière": 595.4}, {"distance_Å": 0.5, "r²SCAN": 385.9, "LDA": 381.4, "PBE0": 386.0, "ωB97M-V": 387.2, "Hartree–Fock": 391.3, "MP2": 386.9, "CCSD(T)": 388.0, "ZBL": 368.9, "Kr–C": 425.4, "Molière": 467.1}, {"distance_Å": 0.6, "r²SCAN": 215.4, "LDA": 212.0, "PBE0": 215.3, "ωB97M-V": 216.3, "Hartree–Fock": 219.8, "MP2": 216.4, "CCSD(T)": 217.0, "ZBL": 219.4, "Kr–C": 257.4, "Molière": 299.8}, {"distance_Å": 0.7, "r²SCAN": 118.4, "LDA": 115.6, "PBE0": 118.4, "ωB97M-V": 119.2, "Hartree–Fock": 122.6, "MP2": 119.5, "CCSD(T)": 120.1, "ZBL": 137.3, "Kr–C": 163.1, "Molière": 200.1}, {"distance_Å": 0.8, "r²SCAN": 64.71, "LDA": 61.92, "PBE0": 64.51, "ωB97M-V": 65.06, "Hartree–Fock": 68.43, "MP2": 65.28, "CCSD(T)": 65.94, "ZBL": 89.21, "Kr–C": 107.2, "Molière": 137.1}, {"distance_Å": 0.9, "r²SCAN": 34.89, "LDA": 32.21, "PBE0": 34.74, "ωB97M-V": 35.07, "Hartree–Fock": 38.9, "MP2": 35.73, "CCSD(T)": 36.29, "ZBL": 59.71, "Kr–C": 72.5, "Molière": 95.69}, {"distance_Å": 1.0, "r²SCAN": 18.26, "LDA": 15.74, "PBE0": 18.09, "ωB97M-V": 18.34, "Hartree–Fock": 22.76, "MP2": 18.43, "CCSD(T)": 19.29, "ZBL": 40.92, "Kr–C": 50.21, "Molière": 67.7}, {"distance_Å": 1.1, "r²SCAN": 8.706, "LDA": 6.396, "PBE0": 8.572, "ωB97M-V": 8.787, "Hartree–Fock": 13.61, "MP2": 8.9, "CCSD(T)": 9.721, "ZBL": 28.58, "Kr–C": 35.43, "Molière": 48.42}, {"distance_Å": 1.2, "r²SCAN": 2.977, "LDA": 0.86, "PBE0": 2.935, "ωB97M-V": 3.136, "Hartree–Fock": 7.96, "MP2": 3.186, "CCSD(T)": 4.011, "ZBL": 20.29, "Kr–C": 25.4, "Molière": 34.92}, {"distance_Å": 1.3, "r²SCAN": -0.558, "LDA": -2.536, "PBE0": -0.489, "ωB97M-V": -0.281, "Hartree–Fock": 4.61, "MP2": -0.376, "CCSD(T)": 0.493, "ZBL": 14.62, "Kr–C": 18.43, "Molière": 25.37}, {"distance_Å": 1.4, "r²SCAN": -2.694, "LDA": -4.567, "PBE0": -2.51, "ωB97M-V": -2.279, "Hartree–Fock": 2.527, "MP2": -2.596, "CCSD(T)": -1.637, "ZBL": 10.66, "Kr–C": 13.52, "Molière": 18.54}], "closest_approach": {"about": "The turning point of a head-on collision with that energy in the centre-of-mass frame, by interpolating each method's energies.", "values": [{"energy_eV": 1, "distance_Å": {"r²SCAN": 1.25, "LDA": 1.197, "PBE0": 1.25, "ωB97M-V": 1.256, "MP2": 1.256, "CCSD(T)": 1.282, "ZBL": 2.286, "Kr–C": 2.327, "Molière": 2.395}, "formulas'_errors_in_%_of_r²SCAN's_distance": {"ZBL": 82.9, "Kr–C": 86.2, "Molière": 91.7}, "of_the_methods_but_Hartree–Fock": {"spread_in_%_of_r²SCAN's_distance": 6.9, "against_ZBL": "all stop the atoms closer together"}}, {"energy_eV": 3, "distance_Å": {"r²SCAN": 1.199, "LDA": 1.155, "PBE0": 1.199, "ωB97M-V": 1.203, "Hartree–Fock": 1.372, "MP2": 1.204, "CCSD(T)": 1.224, "ZBL": 1.843, "Kr–C": 1.921, "Molière": 2.01}, "formulas'_errors_in_%_of_r²SCAN's_distance": {"ZBL": 53.7, "Kr–C": 60.1, "Molière": 67.6}, "of_the_methods_but_Hartree–Fock": {"spread_in_%_of_r²SCAN's_distance": 5.7, "against_ZBL": "all stop the atoms closer together"}}, {"energy_eV": 10, "distance_Å": {"r²SCAN": 1.083, "LDA": 1.055, "PBE0": 1.081, "ωB97M-V": 1.084, "Hartree–Fock": 1.158, "MP2": 1.085, "CCSD(T)": 1.096, "ZBL": 1.421, "Kr–C": 1.5, "Molière": 1.602}, "formulas'_errors_in_%_of_r²SCAN's_distance": {"ZBL": 31.2, "Kr–C": 38.5, "Molière": 47.9}, "of_the_methods_but_Hartree–Fock": {"spread_in_%_of_r²SCAN's_distance": 3.8, "against_ZBL": "all stop the atoms closer together"}}, {"energy_eV": 30, "distance_Å": {"r²SCAN": 0.924, "LDA": 0.91, "PBE0": 0.923, "ωB97M-V": 0.925, "Hartree–Fock": 0.948, "MP2": 0.927, "CCSD(T)": 0.931, "ZBL": 1.086, "Kr–C": 1.149, "Molière": 1.247}, "formulas'_errors_in_%_of_r²SCAN's_distance": {"ZBL": 17.6, "Kr–C": 24.4, "Molière": 35.0}, "of_the_methods_but_Hartree–Fock": {"spread_in_%_of_r²SCAN's_distance": 2.2, "against_ZBL": "all stop the atoms closer together"}}, {"energy_eV": 100, "distance_Å": {"r²SCAN": 0.728, "LDA": 0.724, "PBE0": 0.728, "ωB97M-V": 0.729, "Hartree–Fock": 0.735, "MP2": 0.73, "CCSD(T)": 0.731, "ZBL": 0.773, "Kr–C": 0.817, "Molière": 0.888}, "formulas'_errors_in_%_of_r²SCAN's_distance": {"ZBL": 6.1, "Kr–C": 12.2, "Molière": 21.9}, "of_the_methods_but_Hartree–Fock": {"spread_in_%_of_r²SCAN's_distance": 1.0, "against_ZBL": "all stop the atoms closer together"}}, {"energy_eV": 300, "distance_Å": {"r²SCAN": 0.543, "LDA": 0.541, "PBE0": 0.543, "ωB97M-V": 0.544, "Hartree–Fock": 0.546, "MP2": 0.544, "CCSD(T)": 0.544, "ZBL": 0.538, "Kr–C": 0.568, "Molière": 0.6}, "formulas'_errors_in_%_of_r²SCAN's_distance": {"ZBL": -0.9, "Kr–C": 4.6, "Molière": 10.4}, "of_the_methods_but_Hartree–Fock": {"spread_in_%_of_r²SCAN's_distance": 0.6, "against_ZBL": "all stop the atoms farther apart"}}, {"energy_eV": 1000, "distance_Å": {"r²SCAN": 0.3414, "LDA": 0.3405, "PBE0": 0.3414, "ωB97M-V": 0.3416, "Hartree–Fock": 0.3423, "MP2": 0.3415, "CCSD(T)": 0.3416, "ZBL": 0.3388, "Kr–C": 0.3538, "Molière": 0.3553}, "formulas'_errors_in_%_of_r²SCAN's_distance": {"ZBL": -0.8, "Kr–C": 3.6, "Molière": 4.1}, "of_the_methods_but_Hartree–Fock": {"spread_in_%_of_r²SCAN's_distance": 0.3, "against_ZBL": "all stop the atoms farther apart"}}, {"energy_eV": 3000, "distance_Å": {"r²SCAN": 0.2089, "LDA": 0.2086, "PBE0": 0.2089, "ωB97M-V": 0.209, "Hartree–Fock": 0.2092, "MP2": 0.209, "CCSD(T)": 0.209, "ZBL": 0.2039, "Kr–C": 0.2095, "Molière": 0.2054}, "formulas'_errors_in_%_of_r²SCAN's_distance": {"ZBL": -2.4, "Kr–C": 0.3, "Molière": -1.7}, "of_the_methods_but_Hartree–Fock": {"spread_in_%_of_r²SCAN's_distance": 0.2, "against_ZBL": "all stop the atoms farther apart"}}]}, "momentum_transfer_cross_section": {"about": "The classical scattering integral of 1 − cos θ over the impact area, at that energy in the centre-of-mass frame, by our own quadrature. A calculated curve counts only where it's positive, so the pair's attraction is left out. The nuclear stopping is the energy that the moving atom loses to one at rest, integrated over the impact area, and so is that area times half its loss in a head-on collision. It's for the elements' mean masses, and leaves out electronic stopping.", "values": [{"energy_eV": 100, "area_Å²": {"r²SCAN": 1.97, "LDA": 1.93, "PBE0": 1.96, "ωB97M-V": 1.97, "MP2": 1.97, "CCSD(T)": 1.98, "ZBL": 2.35, "Kr–C": 2.63, "Molière": 3.12}, "formulas'_errors_in_%_of_r²SCAN's_area": {"ZBL": 19.4, "Kr–C": 33.8, "Molière": 58.8}, "nuclear_stopping": {"N on Sc": {"energy_in_the_laboratory_eV": 131, "eV_Å²": {"r²SCAN": 93.4, "ZBL": 111.0}}, "Sc on N": {"energy_in_the_laboratory_eV": 421, "eV_Å²": {"r²SCAN": 300.0, "ZBL": 358.0}}}}, {"energy_eV": 300, "area_Å²": {"r²SCAN": 1.16, "LDA": 1.15, "PBE0": 1.16, "ωB97M-V": 1.17, "MP2": 1.17, "CCSD(T)": 1.17, "ZBL": 1.19, "Kr–C": 1.33, "Molière": 1.53}, "formulas'_errors_in_%_of_r²SCAN's_area": {"ZBL": 2.4, "Kr–C": 14.4, "Molière": 31.9}, "nuclear_stopping": {"N on Sc": {"energy_in_the_laboratory_eV": 393, "eV_Å²": {"r²SCAN": 166.0, "ZBL": 170.0}}, "Sc on N": {"energy_in_the_laboratory_eV": 1263, "eV_Å²": {"r²SCAN": 532.0, "ZBL": 545.0}}}}, {"energy_eV": 1000, "area_Å²": {"r²SCAN": 0.52, "LDA": 0.517, "PBE0": 0.52, "ωB97M-V": 0.521, "MP2": 0.52, "CCSD(T)": 0.521, "ZBL": 0.503, "Kr–C": 0.555, "Molière": 0.587}, "formulas'_errors_in_%_of_r²SCAN's_area": {"ZBL": -3.3, "Kr–C": 6.8, "Molière": 13.0}, "nuclear_stopping": {"N on Sc": {"energy_in_the_laboratory_eV": 1312, "eV_Å²": {"r²SCAN": 247.0, "ZBL": 239.0}}, "Sc on N": {"energy_in_the_laboratory_eV": 4210, "eV_Å²": {"r²SCAN": 793.0, "ZBL": 767.0}}}}, {"energy_eV": 3000, "area_Å²": {"r²SCAN": 0.207, "LDA": 0.206, "PBE0": 0.207, "ωB97M-V": 0.207, "MP2": 0.207, "CCSD(T)": 0.207, "ZBL": 0.199, "Kr–C": 0.214, "Molière": 0.211}, "formulas'_errors_in_%_of_r²SCAN's_area": {"ZBL": -3.6, "Kr–C": 3.6, "Molière": 2.2}, "nuclear_stopping": {"N on Sc": {"energy_in_the_laboratory_eV": 3935, "eV_Å²": {"r²SCAN": 294.0, "ZBL": 284.0}}, "Sc on N": {"energy_in_the_laboratory_eV": 12629, "eV_Å²": {"r²SCAN": 945.0, "ZBL": 911.0}}}}]}, "electronic_states": {"about": "In r²SCAN. The screening is the energy as a share of the bare nuclei's repulsion. The spin is the excess of electrons with one spin over those with the other, or 2S. Where S² is well over S(S + 1), the determinant mixes several spin states, and its spin needn't be the true ground state's. Other methods' spins are given where their lowest configuration's differs. A dipole is positive if the second atom's end is. The next configuration's energy is over the lowest's, and is given only where one that was run lies within 1 eV. It has to differ in its numbers of σ, π, δ or φ electrons, or of doubly filled orbitals.", "values": [{"distance_Å": 0.1, "screening": 0.509, "electrons": "13 σ, 12 π, 3 δ", "spin": 2, "S²": 2.0, "highest_filled_level_eV": -2.15, "dipole_D": 2.41, "next_configuration_eV": 0.54, "starts_tried": 23}, {"distance_Å": 0.125, "screening": 0.446, "electrons": "14 σ, 12 π, 2 δ", "spin": 0, "S²": 1.0, "highest_filled_level_eV": -4.24, "dipole_D": 4.58, "spin_in_other_methods": {"LDA": 2, "PBE0": 2, "ωB97M-V": 2, "Hartree–Fock": 2, "MP2": 2, "CCSD(T)": 2}, "next_configuration_eV": 0.33, "starts_tried": 16}, {"distance_Å": 0.15, "screening": 0.395, "electrons": "14 σ, 12 π, 2 δ", "spin": 0, "S²": 1.0, "highest_filled_level_eV": -4.36, "dipole_D": 4.42, "spin_in_other_methods": {"LDA": 2, "PBE0": 2, "ωB97M-V": 2, "Hartree–Fock": 2, "MP2": 2, "CCSD(T)": 2}, "next_configuration_eV": 0.81, "starts_tried": 16}, {"distance_Å": 0.2, "screening": 0.309, "electrons": "14 σ, 12 π, 2 δ", "spin": 0, "S²": 1.0, "highest_filled_level_eV": -4.53, "dipole_D": 3.99, "spin_in_other_methods": {"LDA": 2, "PBE0": 2, "ωB97M-V": 2, "Hartree–Fock": 2, "MP2": 2, "CCSD(T)": 2}, "next_configuration_eV": 1.0, "starts_tried": 12}, {"distance_Å": 0.25, "screening": 0.242, "electrons": "14 σ, 12 π, 2 δ", "spin": 0, "S²": 1.0, "highest_filled_level_eV": -4.58, "dipole_D": 3.43, "spin_in_other_methods": {"LDA": 2, "PBE0": 2, "ωB97M-V": 2, "Hartree–Fock": 2, "MP2": 2, "CCSD(T)": 2}, "starts_tried": 12}, {"distance_Å": 0.3, "screening": 0.192, "electrons": "14 σ, 12 π, 2 δ", "spin": 0, "S²": 1.0, "highest_filled_level_eV": -4.58, "dipole_D": 2.62, "spin_in_other_methods": {"LDA": 2, "PBE0": 2, "ωB97M-V": 2, "Hartree–Fock": 2, "MP2": 2, "CCSD(T)": 2}, "starts_tried": 13}, {"distance_Å": 0.35, "screening": 0.156, "electrons": "14 σ, 12 π, 2 δ", "spin": 0, "S²": 1.0, "highest_filled_level_eV": -4.31, "dipole_D": 1.5, "spin_in_other_methods": {"LDA": 2, "PBE0": 2, "ωB97M-V": 2, "Hartree–Fock": 2, "MP2": 2, "CCSD(T)": 2}, "starts_tried": 15}, {"distance_Å": 0.4, "screening": 0.129, "electrons": "14 σ, 12 π, 2 δ", "spin": 0, "S²": 1.0, "highest_filled_level_eV": -2.74, "dipole_D": 0.22, "spin_in_other_methods": {"LDA": 2, "PBE0": 2, "ωB97M-V": 2, "Hartree–Fock": 2, "MP2": 2, "CCSD(T)": 2}, "next_configuration_eV": 0.95, "starts_tried": 16}, {"distance_Å": 0.45, "screening": 0.109, "electrons": "14 σ, 12 π, 2 δ", "spin": 0, "S²": 1.0, "highest_filled_level_eV": -1.56, "dipole_D": -0.76, "spin_in_other_methods": {"LDA": 2, "PBE0": 2, "ωB97M-V": 2, "Hartree–Fock": 2, "MP2": 2, "CCSD(T)": 2}, "next_configuration_eV": 0.83, "starts_tried": 16}, {"distance_Å": 0.5, "screening": 0.0912, "electrons": "14 σ, 12 π, 2 δ", "spin": 0, "S²": 1.0, "highest_filled_level_eV": -0.98, "dipole_D": -1.04, "spin_in_other_methods": {"LDA": 2, "PBE0": 2, "ωB97M-V": 2, "Hartree–Fock": 2, "MP2": 2, "CCSD(T)": 2}, "next_configuration_eV": 0.19, "starts_tried": 19}, {"distance_Å": 0.6, "screening": 0.061, "electrons": "15 σ, 12 π, 1 δ", "spin": 2, "S²": 2.0, "highest_filled_level_eV": -2.62, "dipole_D": -2.02, "next_configuration_eV": 0.73, "starts_tried": 18}, {"distance_Å": 0.7, "screening": 0.0391, "electrons": "15 σ, 12 π, 1 δ", "spin": 2, "S²": 2.0, "highest_filled_level_eV": -2.52, "dipole_D": -1.09, "next_configuration_eV": 0.78, "starts_tried": 18}, {"distance_Å": 0.8, "screening": 0.0245, "electrons": "16 σ, 12 π", "spin": 0, "S²": 0.75, "highest_filled_level_eV": -2.51, "dipole_D": -1.11, "spin_in_other_methods": {"Hartree–Fock": 2, "MP2": 2}, "next_configuration_eV": 0.0, "starts_tried": 14}, {"distance_Å": 0.9, "screening": 0.0148, "electrons": "16 σ, 12 π", "spin": 0, "S²": 0.47, "highest_filled_level_eV": -2.39, "dipole_D": 0.49, "spin_in_other_methods": {"Hartree–Fock": 2, "MP2": 2}, "next_configuration_eV": 0.27, "starts_tried": 13}, {"distance_Å": 1.0, "screening": 0.00863, "electrons": "16 σ, 12 π", "spin": 0, "S²": 0.21, "highest_filled_level_eV": -2.39, "dipole_D": 1.47, "spin_in_other_methods": {"Hartree–Fock": 2}, "next_configuration_eV": 0.64, "starts_tried": 12}, {"distance_Å": 1.1, "screening": 0.00452, "electrons": "16 σ, 12 π", "spin": 0, "S²": 0.0, "highest_filled_level_eV": -2.49, "dipole_D": 2.48, "next_configuration_eV": 0.99, "starts_tried": 13}, {"distance_Å": 1.2, "screening": 0.00169, "electrons": "16 σ, 12 π", "spin": 0, "S²": 0.0, "highest_filled_level_eV": -2.89, "dipole_D": 3.53, "starts_tried": 12}, {"distance_Å": 1.3, "screening": -0.000343, "electrons": "16 σ, 12 π", "spin": 0, "S²": 0.0, "highest_filled_level_eV": -3.22, "dipole_D": 4.68, "starts_tried": 8}, {"distance_Å": 1.4, "screening": -0.00178, "electrons": "16 σ, 12 π", "spin": 0, "S²": 0.0, "highest_filled_level_eV": -3.43, "dipole_D": 5.66, "spin_in_other_methods": {"Hartree–Fock": 2}, "starts_tried": 14}]}, "convergence_with_the_basis": [{"distance_Å": 0.2, "r²SCAN_eV": {"double_zeta": 3283.9, "triple_zeta": 3273.7, "quadruple_zeta": 3273.2}, "triple_over_quadruple_in_%": 0.0}, {"distance_Å": 0.5, "r²SCAN_eV": {"double_zeta": 393.5, "triple_zeta": 385.9, "quadruple_zeta": 385.6}, "triple_over_quadruple_in_%": 0.1}, {"distance_Å": 0.9, "r²SCAN_eV": {"double_zeta": 36.77, "triple_zeta": 34.89, "quadruple_zeta": 34.79}, "triple_over_quadruple_in_%": 0.3}, {"distance_Å": 1.2, "r²SCAN_eV": {"double_zeta": 3.502, "triple_zeta": 2.977, "quadruple_zeta": 2.953}, "triple_over_quadruple_in_%": 0.8}], "against_VASP": {"about": "How close VASP's PAW files can come. These are other runs than those above: r²SCAN without spin and with Fermi smearing of 0.3 eV, for the pair and its atoms, so that both codes treat spin and occupations alike. The values are free energies. VASP had its PBE-made files, a cubic box of 11 Å and the stated cutoff. Its error is against PySCF with all electrons, and includes those of its frozen cores, its overlapping spheres, its cutoff and its box, and that of PySCF's basis. The box's reached 3.5% in tests with Cs, at 3 eV. VASP's error is given as a percentage only where the all-electron repulsion is over 3 eV. A null is a run that didn't converge or finish, as VASP's may not where its spheres overlap far.", "values": [{"distance_Å": 0.6, "all_electrons_eV": 212.5, "VASP_eV": {"N and Sc at 400 eV": 125.3, "N and Sc_sv at 400 eV": 274.4, "N_h_GW and Sc_sv_GW at 900 eV": 225.9}, "error_in_%": {"N and Sc at 400 eV": -41.0, "N and Sc_sv at 400 eV": 29.1, "N_h_GW and Sc_sv_GW at 900 eV": 6.3}}, {"distance_Å": 0.7, "all_electrons_eV": 115.5, "VASP_eV": {"N and Sc at 400 eV": 86.43, "N and Sc_sv at 400 eV": 162.0, "N_h_GW and Sc_sv_GW at 900 eV": 120.6}, "error_in_%": {"N and Sc at 400 eV": -25.2, "N and Sc_sv at 400 eV": 40.3, "N_h_GW and Sc_sv_GW at 900 eV": 4.4}}, {"distance_Å": 0.8, "all_electrons_eV": 61.61, "VASP_eV": {"N and Sc at 400 eV": 60.21, "N and Sc_sv at 400 eV": 93.08, "N_h_GW and Sc_sv_GW at 900 eV": 62.78}, "error_in_%": {"N and Sc at 400 eV": -2.3, "N and Sc_sv at 400 eV": 51.1, "N_h_GW and Sc_sv_GW at 900 eV": 1.9}}, {"distance_Å": 0.9, "all_electrons_eV": 31.75, "VASP_eV": {"N and Sc at 400 eV": 40.98, "N and Sc_sv at 400 eV": 51.42, "N_h_GW and Sc_sv_GW at 900 eV": 31.92}, "error_in_%": {"N and Sc at 400 eV": 29.1, "N and Sc_sv at 400 eV": 61.9, "N_h_GW and Sc_sv_GW at 900 eV": 0.5}}, {"distance_Å": 1.0, "all_electrons_eV": 15.12, "VASP_eV": {"N and Sc at 400 eV": 26.62, "N and Sc_sv at 400 eV": 26.7, "N_h_GW and Sc_sv_GW at 900 eV": 15.18}, "error_in_%": {"N and Sc at 400 eV": 76.0, "N and Sc_sv at 400 eV": 76.6, "N_h_GW and Sc_sv_GW at 900 eV": 0.4}}, {"distance_Å": 1.1, "all_electrons_eV": 5.598, "VASP_eV": {"N and Sc at 400 eV": 15.75, "N and Sc_sv at 400 eV": 12.04, "N_h_GW and Sc_sv_GW at 900 eV": 5.643}, "error_in_%": {"N and Sc at 400 eV": 181.3, "N and Sc_sv at 400 eV": 115.0, "N_h_GW and Sc_sv_GW at 900 eV": 0.8}}, {"distance_Å": 1.2, "all_electrons_eV": -0.099, "VASP_eV": {"N and Sc at 400 eV": 7.162, "N and Sc_sv at 400 eV": 3.208, "N_h_GW and Sc_sv_GW at 900 eV": -0.074}}, {"distance_Å": 1.3, "all_electrons_eV": -3.624, "VASP_eV": {"N and Sc at 400 eV": 0.709, "N and Sc_sv at 400 eV": -2.033, "N_h_GW and Sc_sv_GW at 900 eV": -3.61}}, {"distance_Å": 1.4, "all_electrons_eV": -5.767, "VASP_eV": {"N and Sc at 400 eV": -3.493, "N and Sc_sv at 400 eV": -5.007, "N_h_GW and Sc_sv_GW at 900 eV": -5.757}}, {"distance_Å": 1.5, "all_electrons_eV": -6.953, "VASP_eV": {"N and Sc at 400 eV": -5.868, "N and Sc_sv at 400 eV": -6.569, "N_h_GW and Sc_sv_GW at 900 eV": -6.941}}, {"distance_Å": 1.6, "all_electrons_eV": -7.469, "VASP_eV": {"N and Sc at 400 eV": -7.0, "N and Sc_sv at 400 eV": -7.25, "N_h_GW and Sc_sv_GW at 900 eV": -7.455}}, {"distance_Å": 1.8, "all_electrons_eV": -7.308, "VASP_eV": {"N and Sc at 400 eV": -7.267, "N and Sc_sv at 400 eV": -7.208, "N_h_GW and Sc_sv_GW at 900 eV": -7.292}}]}, "notes_on_the_results": {"doubts": ["At 0.9 Å a coupled-cluster amplitude is over 0.25, so one determinant describes the pair poorly, and MP2 and CCSD(T) are less sure there.", "At 0.5 Å the outermost electron's level is bound by under 1 eV, if at all, so the basis may hold it too tightly."]}, "run_times": ["a free atom's levels in PySCF, in r²SCAN and then Hartree–Fock, to choose its frozen core, 2 runs (1 atoms): 2 to 15 s each on 16 vCPUs (AMD EPYC).", "all-electron runs of a free atom in PySCF: a search of its configurations in r²SCAN, and then LDA, PBE0, ωB97M-V, Hartree–Fock, MP2 and CCSD(T), 2 runs (1 atoms): 9 to 141 s each on 16 vCPUs (AMD EPYC).", "all-electron runs of the pair at each distance in PySCF: a search of its configurations in r²SCAN, and then LDA, PBE0, ωB97M-V, Hartree–Fock, MP2 and CCSD(T) (2 atoms): 3,033 s on 16 vCPUs (AMD EPYC).", "a search of the pair's configurations, in all-electron Hartree–Fock in PySCF (2 atoms): 123 s on 16 vCPUs (Intel Xeon).", "all-electron runs of a free atom in PySCF, from each high-spin filling of its s and d orbitals: r²SCAN, LDA, PBE0, ωB97M-V, Hartree–Fock, MP2 and CCSD(T) (1 atoms): 102 s on 16 vCPUs (AMD EPYC).", "a wider search of the pair's configurations, in all-electron r²SCAN in PySCF (2 atoms): 154 s on 16 vCPUs (AMD EPYC).", "all-electron r²SCAN single points without spin in PySCF, of the pair and its atoms (2 atoms): 76 s on 16 vCPUs (AMD EPYC)."]}